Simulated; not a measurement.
{"formula": "MgO", "space_group": "Fm-3m", "property": "the optical frequencies, with the atoms that move in each", "method": {"name": "lattice dynamics at Γ, starting from the crystal as relaxed in SCAN", "program": "VASP 6.6.1", "run_in": "SCAN", "as_run": ["VASP calculated the vibrations at Γ from displacements in SCAN, for the relaxed crystal."], "in_general": "The harmonic frequencies at the zone centre of the primitive cell are calculated in the ground state's own method and magnetic order, for a metal or an insulator. They leave out the longitudinal shift, anharmonicity and the rest of the zone, so they can't show that a crystal is stable. Against 15 or more crystals' measurements, r²SCAN's and HSE06's highest frequency was typically 2 or 3% off, more if soft. Our DFT code gives the force constants, or VASP the forces on displaced atoms, from which our own scripts take them. The scripts impose the crystal's symmetry and the acoustic sum rule, and find the modes."}, "notes": ["VASP calculated the vibrations at Γ from displacements in SCAN, for the relaxed crystal."], "values": {"lowest_optical_vibration_at_Γ_in_cm⁻¹": 404, "highest_vibration_at_Γ_without_the_longitudinal_shift_in_cm⁻¹": 404}, "structure": {"cell": {"a": 4.185}, "sites": [["Mg", "4a", 0, 0, 0], ["O", "4b", 0.5, 0.5, 0.5]], "relaxed_in": "SCAN", "starting_structure": "a measured one from the Crystallography Open Database"}, "notes_on_the_results": {"notes": ["Optical vibrations at Γ in cm⁻¹: 404 (×3). Its kinetic energy is 60% O and 40% Mg. In a polar crystal these are the transverse frequencies.", "Each element's frequency in cm⁻¹, if one of its atoms moved in every primitive cell, all in step, with the other atoms held, as a root mean square over sites and directions: Mg 254 and O 313. That leaves out the forces between an atom and its own copies, the nearest 3.0 Å away, so an atom that moved alone could be far faster. The root mean square of all the frequencies at Γ, with the three acoustic ones as zero, is 285 cm⁻¹."]}, "run_times": {"this_calculation": ["VASP, SCAN forces in one displaced cell for Γ phonons, 4 runs (2 atoms, 8×8×8 k-mesh): 13 to 22 s each on 16 vCPUs (AMD EPYC), summing to 66 s."]}}